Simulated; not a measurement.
{"defect": "Ti in place of Si", "place": "2.0 Å into the Si from interface 1, the (001) interface of Si₀.₇₅Ge₀.₂₅ under Si", "stack": "Si₀.₇₅Ge₀.₂₅ on Si(001)", "series": ["an impurity on one Si site of Si (at atom Si140) in a stack of Si₀.₇₅Ge₀.₂₅ on Si(001), by its element"], "model": "The clean cell has 240 atoms and is 12.2 × 12.2 Å in the plane. It repeats 17 Å of Si₀.₇₅Ge₀.₂₅ and 16 Å of Si, with no vacuum. The cell is a coherent (001) superlattice of 17 Å of Si₀.₇₅Ge₀.₂₅ and 16 Å of Si, with Si's r²SCAN lattice constant in the plane (a = 5.444 Å). The Si₀.₇₅Ge₀.₂₅ is compressed by 0.9%. The alloy is quasi-random, with nearly its mean composition in each plane, and its band edges are those of a small cell that was chosen to match larger random ones'. It was built from the ideal lattices, and r²SCAN relaxed its atoms and, with the alloy ordered, its period.", "method": "Plane-wave PAW DFT in our DFT code, with waves that fade out about a cutoff of 510 eV and end at 561, the one k-point (¼, ¼, ¼) and 0.01 eV of Gaussian smearing. The meta-GGA r²SCAN and the screened hybrid HSE06 each relaxed all the atoms, at a fixed lattice. The learned potential PET-MAD, which knows no charge, relaxed 46 starts near this site and proposed 10 forms. Rough neutral single points, and then the relaxed states' orbitals, suggested which charges could be stable with the Fermi level between about -0.3 and 1.1 eV on HSE06's scale below. No charge past ±4 was tried, nor past ±2 in a cell that differs from the clean one only by an O atom or an added H. r²SCAN relaxed the likeliest forms, and some that were built by rule, with the charge +2, +1, 0, −1, −2, −3 or −4. In each charge that it held, it also relaxed any new form among the lowest two that another learned potential found from those forms and 32 or more distortions. That search had two rounds, whose starts and forms are counted together, repeats included. The second had more and other distortions, and handed up to twice as many forms to r²SCAN. HSE06 relaxed the lowest of them and further starts, with the charge +2, +1, 0, −1 or −2. Each charge's lowest state was then solved again, in every functional, with a free spin and a search for lower electronic states. A charge counts only if it stays at the defect. Its periodic images are removed by this study's own solution of Komsa and Pasquarello's model, with a Gaussian charge and a fitted dipole between layers of calculated permittivity, lined up at the far atoms. As a check, HSE06 relaxed each state again in a cell of twice the area, without that search. A layer's band edges are calculated apart, in the same functional on a k-mesh, and lined up by the potential at its inner atoms. They are the bulk material's, and lack a thin layer's confinement, though a monolayer's are those of the lone sheet. A crystal's have r²SCAN's shift from spin–orbit coupling, which nothing else has, and a glass's lie in the tails of its bands. No energy has vibrations or temperature.", "known_errors": "Against 10 measured levels of dangling bonds at Si and SiC under SiO₂, HSE06 was 0.58 eV off on average (28% of the gap). That failed our check, as it did no better between like cases than predicting no change. On Si its +1/0 levels were on average 0.31 eV too low (28%), and its 0/−1 levels 0.13 eV too high (12%). On SiC those of a C adatom over a second-layer C, which may not be the measured centre, were 2.01 eV too high (62%). Against 46 measured levels of main-group defects in bulk crystals, placed in the middle of such stacks' channels, HSE06 gave a value for 43, and was 0.13 eV off on average (7% of the gap). That missed our marks, but beat predicting no change between like cases. Against 24 measured levels of transition metals placed likewise, HSE06 was 0.18 eV off on average (13% of the gap). That passed our check. Against 7 measured valence offsets of heterojunctions, HSE06 was 0.12 eV off on average (23% of their size). That missed our marks, but beat predicting no change between like cases. HSE06's isotropic hyperfine couplings were a median of 22% from 9 measured ones. That missed our marks, but beat predicting no change between like cases. This stack's HSE06 barrier for holes from Si₀.₇₅Ge₀.₂₅ into Si, as a mean over its interfaces, is 0.04 eV (21%) over the median of 4 laboratories' measurements. A 4×4 k-mesh moved r²SCAN's formation energies of seven defects by up to 0.03 eV (about 1%) in a stack on Si that is 12 Å wide, and a Si vacancy's by 0.18 eV (about 5%) in one of 11 Å. The search for forms had one round unless the method says two, and it can miss a lower one, above all in a glass. After one round, a harder search put some charge over 0.1 eV lower in r²SCAN in 18 of 70 random defects, by 0.55 eV on average (19% of those formation energies) and up to 1.3. After two, a third round did so in 8 of 50 others, by 0.47 eV on average (23% of those formation energies) and up to 1.0. A state with fewer than two unpaired electrons had our DFT code's light search for lower electronic states, and its standard one lowered none of 180 such states. In 139 defects, VASP's r²SCAN levels on the same structures differed by 0.02 eV on average (0.8% of the first layer's HSE06 gap).", "conventions": "Edges, levels and orbitals count from each functional's own valence edge of Si₀.₇₅Ge₀.₂₅, where that layer comes nearest to the defect. A formation energy has the Fermi level there, and exchanges atoms with hcp Ti and Si. A solid element has its r²SCAN structure, a dense k-mesh, and no spin unless it's Cr, Mn, Fe, Co or Ni. A hybrid's energy for a metal is a doubtful zero, as the program often warned there of an unstable state, and its search lowered Co and Ni by 0.1 to 0.3 eV an atom. Atoms keep their numbers in the clean stack. The near atoms' places count from the defect's centre, with z across the layers. Each is at its periodic image nearest that, so a bond may cross the cell's edge. An IAO charge is an atom's charge in our DFT code's intrinsic atomic orbitals. A distortion includes any shift of whole layers against each other, which so small a cell can exaggerate.", "the_site_in_the_clean_stack_in_HSE06": {"atoms": [{"atom": "Si140", "bonds_angstrom": ["Si 2.354", "Si 2.355", "Si 2.359", "Si 2.362"], "bond_angles_degrees": [108.4, 109.5, 109.5, 109.5, 109.8, 110.1], "iao_charge": 0.0}]}, "band_edges_eV": {"HSE06": {"Si₀.₇₅Ge₀.₂₅": {"valence": 0.0, "conduction": 0.91}, "Si": {"valence": -0.26, "conduction": 0.86}}, "HISS": {"Si₀.₇₅Ge₀.₂₅": {"valence": 0.0, "conduction": 1.17}, "Si": {"valence": -0.28, "conduction": 1.12}}, "TASK": {"Si₀.₇₅Ge₀.₂₅": {"valence": 0.0, "conduction": 0.83}, "Si": {"valence": -0.25, "conduction": 0.75}}, "r²SCAN": {"Si₀.₇₅Ge₀.₂₅": {"valence": 0.0, "conduction": 0.57}, "Si": {"valence": -0.24, "conduction": 0.52}}, "G₀W₀ from HSE06, in the bulk crystal, on HSE06's scale, with no like correction to the defect's levels": {"known_error": "G₀W₀'s edges aren't shown to be better than the hybrids'. It has no vertex terms or vibrations, its gap of Si is 1.41 eV, or 26% over the 1.12 measured at room temperature, and a start from r²SCAN made seven crystals' gaps 6 to 15% narrower.", "Si₀.₇₅Ge₀.₂₅": {"valence": -0.55, "conduction": 0.62}, "Si": {"valence": -0.81, "conduction": 0.6}}}, "lowest held charges as the Fermi level rises through the gap of Si₀.₇₅Ge₀.₂₅": {"HSE06": ["0", "−1"], "HISS": ["0", "−1"], "TASK": ["0", "−1"], "r²SCAN": ["0", "−1"]}, "charge_transition_levels": [{"charges": "0/−1", "eV": {"HSE06": 0.65, "HISS": 0.68, "TASK": 0.63, "r²SCAN": 0.5}, "against Si₀.₇₅Ge₀.₂₅": {"in the gap": ["HSE06", "HISS", "TASK", "r²SCAN"]}, "in_HSE06": {"both_charges_can_be_the_lowest": true, "mass_weighted_distortion_angstrom_root_u": 0.6, "from the edges of Si₀.₇₅Ge₀.₂₅, eV": {"over_valence": 0.65, "under_conduction": 0.26}, "from the edges of Si, eV": {"over_valence": 0.91, "under_conduction": 0.22}, "at the fixed atoms of charge −1": {"vertical_level_eV": 0.62, "relaxation_energy_eV": 0.03}, "eV in a cell of twice the area": 0.67}}], "U = E(q+1) + E(q−1) − 2E(q), in eV, by q": {"0": {"r²SCAN": 1.21}}, "charge_states": [{"charge": "0", "formation_energy_eV": {"HSE06": 2.11, "HISS": 2.02, "r²SCAN": 2.07}, "in_HSE06": {"net_spin_moment_mu_B": 0, "atoms": [{"atom": "Ti241", "bonds_angstrom": {"Si130": 2.498, "Si150": 2.502, "Si145": 2.503, "Si125": 2.505}, "bond_angles_degrees": [107.2, 108.9, 109.7, 110.1, 110.3, 110.6], "iao_charge": 0.95}], "new_bonds_angstrom": {"Si125–Ti241": 2.5, "Si130–Ti241": 2.5, "Si145–Ti241": 2.5, "Si150–Ti241": 2.5}, "largest_move_of_a_host_atom_angstrom": {"within 5 Å": 0.16, "beyond": 0.04}, "localised_orbitals": [{"eV": 1.1, "spin": "both", "filling": 0.0, "share_on_the_near_atoms": 0.42, "largest_shares": {"Ti241": 0.23}}], "included_correction_for_periodic_images_eV": 0.0, "near_atoms_angstrom": {"Ti241": [0.0, 0.0, 0.0], "Si130": [0.71, -1.94, -1.4], "Si150": [1.94, 0.62, 1.45], "Si145": [-1.92, -0.67, 1.46], "Si125": [-0.64, 1.94, -1.45], "Si131": [-1.21, 3.67, 0.02], "Ge120": [-1.2, -2.48, -2.72], "Si133": [3.69, 1.19, 0.0], "Si116": [1.24, 2.42, -2.77], "Si135": [-3.68, -1.24, 0.01], "Si156": [1.24, 2.44, 2.76], "Si155": [-2.45, 1.21, 2.76], "Si115": [-2.46, 1.25, -2.74], "Si160": [-1.22, -2.48, 2.77], "Si152": [2.46, -1.25, 2.77], "Si132": [1.25, -3.72, 0.03], "Si112": [2.48, -1.26, -2.76]}}, "change of HSE06's formation energy in a cell of twice the area, eV": 0.0, "higher_forms_without_the_electronic_search": {"r²SCAN": [{"eV_higher": 0.47, "net_spin_moment_mu_B": 0, "new_bonds_angstrom": {"Ge105–Ti241": 2.95, "Si115–Ti241": 2.62, "Ge120–Ti241": 2.46, "Si124–Ti241": 2.93, "Si125–Ti241": 2.53, "Si128–Ti241": 2.92, "Si130–Si150": 2.56, "Si130–Ti241": 2.53, "Si135–Ti241": 2.6, "Si145–Ti241": 2.52}, "broken_bonds_angstrom": {"Ge120–Si130": 3.07}}, {"eV_higher": 0.82, "net_spin_moment_mu_B": 2, "new_bonds_angstrom": {"Ge105–Ti241": 3.02, "Si115–Ti241": 2.63, "Ge120–Ti241": 2.61, "Si124–Ti241": 2.94, "Si125–Ti241": 2.54, "Si128–Ti241": 2.99, "Si130–Ti241": 2.5, "Si135–Ti241": 2.59, "Si145–Ti241": 2.49}}]}}, {"charge": "−1", "formation_energy_eV": {"HSE06": 2.76, "HISS": 2.7, "r²SCAN": 2.57}, "in_HSE06": {"net_spin_moment_mu_B": 1, "atoms": [{"atom": "Ti241", "bonds_angstrom": {"Si130": 2.501, "Si150": 2.504, "Si125": 2.507, "Si145": 2.508}, "bond_angles_degrees": [107.2, 107.9, 109.7, 110.1, 110.6, 111.2], "iao_charge": 0.86}], "new_bonds_angstrom": {"Si125–Ti241": 2.51, "Si130–Ti241": 2.5, "Si145–Ti241": 2.51, "Si150–Ti241": 2.5}, "largest_move_of_a_host_atom_angstrom": {"within 5 Å": 0.17, "beyond": 0.06}, "hirshfeld_spins": {"Ti241": 0.86}, "hyperfine_couplings_MHz": [{"atom": "Si130", "isotope": "Si-29", "isotropic": 37.6, "principal_values": [35.8, 36.7, 40.4]}, {"atom": "Si150", "isotope": "Si-29", "isotropic": 35.8, "principal_values": [33.9, 34.8, 38.8]}, {"atom": "Si145", "isotope": "Si-29", "isotropic": 35.2, "principal_values": [33.3, 34.2, 38.0]}, {"atom": "Si125", "isotope": "Si-29", "isotropic": 33.3, "principal_values": [31.5, 32.3, 36.2]}], "localised_orbitals": [{"eV": 0.01, "spin": "up", "filling": 1.0, "share_on_the_near_atoms": 0.87, "largest_shares": {"Ti241": 0.66}}], "included_correction_for_periodic_images_eV": 0.04, "near_atoms_angstrom": {"Ti241": [0.0, 0.01, 0.0], "Si130": [0.71, -1.93, -1.4], "Si145": [-1.91, -0.66, 1.47], "Si150": [1.94, 0.61, 1.47], "Si125": [-0.65, 1.94, -1.47], "Si131": [-1.21, 3.66, 0.01], "Si133": [3.68, 1.18, 0.01], "Si135": [-3.67, -1.23, 0.02], "Ge120": [-1.18, -2.49, -2.73], "Si116": [1.23, 2.43, -2.77], "Si156": [1.25, 2.43, 2.77], "Si155": [-2.46, 1.2, 2.78], "Si132": [1.24, -3.7, 0.02], "Si115": [-2.47, 1.27, -2.76], "Si160": [-1.23, -2.47, 2.77], "Si152": [2.48, -1.24, 2.78], "Si112": [2.48, -1.28, -2.77]}}, "change of HSE06's formation energy in a cell of twice the area, eV": 0.02, "higher_forms_without_the_electronic_search": {"r²SCAN": [{"eV_higher": 0.44, "net_spin_moment_mu_B": 1, "new_bonds_angstrom": {"Si125–Ti241": 2.51, "Si130–Si150": 2.56, "Si131–Ti241": 2.57, "Si141–Ti241": 2.82, "Si145–Ti241": 2.58, "Si148–Ti241": 2.94, "Si150–Ti241": 2.53, "Si155–Ti241": 2.6, "Si156–Ti241": 2.42, "Si165–Ti241": 2.9}, "broken_bonds_angstrom": {"Si150–Si156": 3.07}}, {"eV_higher": 0.48, "net_spin_moment_mu_B": 1, "new_bonds_angstrom": {"Ge105–Ti241": 2.94, "Si115–Ti241": 2.61, "Ge120–Ti241": 2.45, "Si124–Ti241": 2.85, "Si125–Ti241": 2.59, "Si128–Ti241": 2.9, "Si130–Si150": 2.57, "Si130–Ti241": 2.53, "Si135–Ti241": 2.58, "Si145–Ti241": 2.51}, "broken_bonds_angstrom": {"Ge120–Si130": 3.04}}, {"eV_higher": 0.54, "net_spin_moment_mu_B": 1, "new_bonds_angstrom": {"Si125–Si145": 2.6, "Si130–Ti241": 2.49, "Si132–Ti241": 2.57, "Si142–Ti241": 2.92, "Si145–Ti241": 2.53, "Si149–Ti241": 2.81, "Si150–Ti241": 2.57, "Si152–Ti241": 2.58, "Si160–Ti241": 2.42, "Si170–Ti241": 2.88}, "broken_bonds_angstrom": {"Si145–Si160": 3.06}}]}}], "HSE06's levels beyond that range, without the electronic search, eV": {"+1/0": -0.6, "+2/0": -0.38}, "charges_tried_and_not_held": {"HSE06": {"−2": "an electron lay in the stack's own empty states, wholly or in part"}, "r²SCAN": {"−2": "an electron lay in the stack's own empty states, wholly or in part", "−3": "an electron lay in the stack's own empty states, wholly or in part", "−4": "an electron lay in the stack's own empty states, wholly or in part"}}, "agreement_of_the_functionals": {"formation_energies_of_one_sign": "2 of 2"}, "run_times": ["r²SCAN relaxation in our DFT code (240 atoms): 38 s on 16 vCPUs (AMD EPYC).", "search of the defect's forms with the learned potential PET-MAD, 2 runs (240 atoms): 148 to 223 s each on 16 vCPUs (Intel Xeon).", "r²SCAN single point with a search for lower states in our DFT code (240 atoms): 121 s on 16 vCPUs (AMD EPYC).", "r²SCAN rough single points on the proposed forms in our DFT code, 2 runs (240 atoms): 38 to 128 s each on 16 vCPUs (AMD EPYC 9755).", "r²SCAN relaxation in our DFT code, 45 runs (240 atoms): 10 to 46 s each on one H100.", "relaxations with a learned potential, and not DFT, 8 runs (240 atoms): 5 to 11 s each on one shared H100.", "r²SCAN single point with a search for lower states in our DFT code, 4 runs (240 atoms): 17 to 23 s each on one H100.", "HSE06 relaxation in our DFT code, 2 runs (240 to 480 atoms): 15 to 34 s each on one H200.", "HSE06 single point with a search for lower states in our DFT code (240 atoms): 36 s on one H200.", "HSE06 relaxation in our DFT code, 9 runs (240 to 480 atoms): 19 to 229 s each on one H100.", "HSE06 single point with a search for lower states in our DFT code, 3 runs (240 atoms): 49 to 127 s each on one H100.", "HISS single point with a search for lower states in our DFT code, 2 runs (240 atoms): 80 to 166 s each on one H100.", "HISS single point with a search for lower states in our DFT code (240 atoms): 59 s on one H200.", "TASK single point with a search for lower states in our DFT code, 2 runs (240 atoms): 20 to 23 s each on one H100.", "TASK single point with a search for lower states in our DFT code (240 atoms): 140 s on 16 vCPUs (AMD EPYC)."]}